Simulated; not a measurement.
{"series": "The size of Hf on a site of Ni in metals", "what_changes": "the host", "about": "These values are gathered from the members' own records, and the series may have further members that aren't given here. A pair of members is compared in the methods that have both. The methods disagree on it if two put it in opposite orders, each by more than any stated margin, and it's otherwise too close to tell if one is within that margin. Signs are counted likewise. A percentage is null where the mean size is within the margin. Agreement between methods doesn't show that they're right.", "quantities": [{"quantity": "the relaxation volume, in Å³", "methods_and_checks": ["Plane-wave PAW DFT, from supercells' stresses, with each method on its own lattice. On about 4×4×4 k-points the main method (PBEsol, or RPBE in Fe, Co and Ni) missed 63 measured volumes of solutes and vacancies in elemental metals by just over 25% of their mean size on average, with every clear sign right, which narrowly fails a mark that was set beforehand. It was worst in iron and for both vacancies that were checked, whose contractions came out about twice the measured ones. No compound was checked. The series' departures from straight lines depend on the k-mesh, and are unsure."], "members": [{"member": "B2 NiAl", "PBEsol": 15.6, "r²SCAN": 16.2, "RPBE": 16.8}, {"member": "fluorite-type NiSi2", "PBEsol": 20.2, "r²SCAN": 23.3, "RPBE": 22.8}, {"member": "orthorhombic NiSi", "PBEsol": 14.6, "r²SCAN": 15.5, "RPBE": 15.9}], "agreement": {"margin": 0.7, "all methods": {"on_each_member's_sign": {"agree": 3, "disagree": 0}, "on_each_pair's_order": {"agree": 2, "disagree": 0, "too_close_to_tell": 1}}, "r²SCAN against PBEsol": {"on_each_member's_sign": {"agree": 3, "disagree": 0}, "on_each_pair's_order": {"agree": 2, "disagree": 0, "too_close_to_tell": 1}, "mean_difference": 1.53, "mean_absolute_difference_as_percent_of_the_mean_size": 9.1, "mean_absolute_difference_in_changes_between_members_as_percent_of_their_mean_size": 44.6}, "RPBE against PBEsol": {"on_each_member's_sign": {"agree": 3, "disagree": 0}, "on_each_pair's_order": {"agree": 3, "disagree": 0}, "mean_difference": 1.7, "mean_absolute_difference_as_percent_of_the_mean_size": 10.1, "mean_absolute_difference_in_changes_between_members_as_percent_of_their_mean_size": 25.0}}}]}